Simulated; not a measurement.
{"property": "how strain changes a hop's barrier", "host": "germanium", "formula": "Ge", "defect": "an interstitial Ag", "symbol": "Ag_i", "method": "Plane-wave PAW DFT, in a supercell of 256 sites with one k-point away from Γ, Gaussian smearing of 0.01 eV and no symmetry, at 0 K and without vibrations, dispersion or spin–orbit coupling. The starts are the lowest form and the highest saddle of the lowest path for long-range travel that a search with elastic bands had found in r²SCAN, without strain and with an older build. r²SCAN relaxed the atoms to 0.005 eV/Å without strain, and to 0.01 at each strain of the series. The saddle, to twice those forces, came from a minimum-mode search that tested its curvature and order once but not its ends, and was mostly followed by relaxations across that mode and our own Newton steps along it. HSE06 and PBEsol each moved the atoms again, without strain. Each method has its own lattice and elastic constants, and its cutoff's middle is 450 eV in r²SCAN, 390 eV in HSE06 and 390 eV in PBEsol. Each relaxed cell was searched for lower electronic states. A strained one starts from the unstrained structure and magnetic order, so another form may come lower under strain. Dipoles come from the stress less the perfect supercell's, averaged over the defect's own symmetry. Charged formation energies have Kumagai and Oba's correction, with r²SCAN's static permittivity and its slope in the strain. Their dipoles take the band edge's own slope, in place of the program's estimated offset. A barrier is a plain difference of energies.", "known_error": "This kind missed its check against measurements. The main methods missed five measured migration volumes, all small, by 93% of their mean size on average. Only one was in a host with a gap, germanium, where r²SCAN has the right sign but over twice the size. No saddle's anisotropy was checked. A migration volume can depend on the supercell's size, mostly in oxides and Ge. In r²SCAN a larger supercell changed 13 of 77 migration volumes by over 10% and 0.5 Å³, with a median of 19% among those. Ten of them were among the 32 in oxides, and two among the five in Ge.", "definitions": "Strain and stress are positive in tension. The conventional cell's a lies along x and its b in the plane of x and y, and tensors are listed as xx, yy, zz, yz, xz and xy. The elastic dipole is minus the formation energy's slope in the strain, with the atoms' chemical potentials fixed. The relaxation volume is that energy's slope in the pressure, where 1 Å³ is 6.24 meV/GPa. It's the crystal's change of volume at a fixed number of sites. An atom's listed neighbours are only its nearest, and may leave out bonds that are over about a tenth longer. A charged defect's values depend on where its electrons go, and have the Fermi level tied to the valence band's top unless they name the conduction band. Where a strain splits either edge, dipoles and slopes take its mean. Germanium's gap and conduction edge are taken at L, as in the real crystal, though a method can put Γ lower. The barrier is the saddle's energy over the lowest form's, which needn't lie beside it, and leaves out the defect's formation. The migration dipole is the saddle's less the mean over the lowest form's orientations, and a positive migration volume means that pressure raises the barrier. Under biaxial strain the crystal is a film on the named plane with a free face, and under uniaxial stress a bar along the named direction with free sides, both by linear elasticity. Slopes are for the printed orientation under each equivalent plane or direction. The series takes at each sign the one that lowers the energy most, as if the defect could turn, and does so for the form and the saddle separately, so it gives the easiest copy of this hop, which needn't be enough for long-range travel. The barrier's slopes hold only while a strain splits the lowest form's orientations by less than kT.", "notes": ["In this host relaxation volumes, and the slopes that follow from them, depend on the supercell's size. In r²SCAN a larger supercell changed 9 of 13 tested states' relaxation volumes in this host by 12 to 36%.", "This charge needn't be the stable one at a given Fermi level."], "host_crystal": {"space_group": "Fd-3m", "a_b_c_Å": {"r²SCAN": [5.676, 5.676, 5.676], "HSE06": [5.686, 5.686, 5.686], "PBEsol": [5.676, 5.676, 5.676]}, "volume_per_atom_Å3": {"r²SCAN": 22.86, "HSE06": 22.98, "PBEsol": 22.85}, "bulk_modulus_GPa": {"r²SCAN": 72, "HSE06": 72, "PBEsol": 68}, "elastic_constants_in_r²SCAN_GPa": {"C11": 127, "C12": 44, "C44": 67}, "band_gap_eV": {"r²SCAN": 0.43, "HSE06": 0.74, "PBEsol": 0.09}, "gap_under_pressure_meV_per_GPa": {"r²SCAN": 46.5, "HSE06": 50.6, "PBEsol": 44.1}}, "lowest_form": {"charge": 1, "net_spin_μB": 0, "structure_in_r²SCAN": {"point_group_within_0.04_Å": "-43m", "in_words": "One Ag lies between the sites, with 4 Ge at 2.60 Å and 6 Ge at 2.89 to 2.90 Å.", "nearest_atoms_Å": ["Ag 0.00 0.00 0.00", "Ge -1.50 -1.50 1.50", "Ge 1.50 1.50 1.50", "Ge 1.50 -1.50 -1.50", "Ge -1.50 1.50 -1.50", "Ge 0.00 0.00 -2.90", "Ge -2.89 0.00 0.00", "Ge 0.00 2.90 0.00", "Ge 0.00 -2.90 0.00", "Ge 2.90 0.00 0.00", "Ge 0.00 0.00 2.90"]}, "Bader_charges_and_volumes_in_r²SCAN": "Ag +0.13 e and 17.5 Å³", "elastic_dipole_eV": {"r²SCAN": [8.6, 8.6, 8.6, 0.0, 0.0, 0.0], "HSE06": [8.4, 8.4, 8.4, 0.0, 0.0, 0.0], "PBEsol": [7.8, 7.8, 7.8, 0.0, 0.0, 0.0]}, "relaxation_volume_Å3": {"r²SCAN": 19.2, "HSE06": 18.6, "PBEsol": 18.3}, "relaxation_volume_with_the_Fermi_level_at_the_conduction_band_Å3": {"r²SCAN": 26.7, "HSE06": 26.7, "PBEsol": 25.4}}, "saddle": {"charge": 1, "net_spin_μB": 0, "structure_in_r²SCAN": {"point_group_within_0.04_Å": "-3m", "in_words": "One Ag lies between the sites, with 6 Ge at 2.54 Å.", "nearest_atoms_Å": ["Ag 0.00 0.00 0.00", "Ge -0.78 -0.78 -2.29", "Ge 2.29 -0.78 0.78", "Ge 0.78 -2.29 -0.78", "Ge -0.78 2.29 0.78", "Ge -2.29 0.78 -0.78", "Ge 0.78 0.78 2.29"]}, "Bader_charges_and_volumes_in_r²SCAN": "Ag +0.00 e and 18.5 Å³", "elastic_dipole_eV": {"r²SCAN": [10.1, 10.1, 10.1, 1.5, 1.5, -1.5], "HSE06": [9.9, 9.9, 9.9, 1.5, 1.5, -1.5], "PBEsol": [9.2, 9.2, 9.2, 1.3, 1.3, -1.3]}, "relaxation_volume_Å3": {"r²SCAN": 22.6, "HSE06": 22.0, "PBEsol": 21.7}, "relaxation_volume_with_the_Fermi_level_at_the_conduction_band_Å3": {"r²SCAN": 30.0, "HSE06": 30.1, "PBEsol": 28.8}}, "hop": {"largest_moves_between_its_ends": "Ag by (-1.4, -1.4, 1.4) Å", "barrier_eV": {"r²SCAN": 0.24, "HSE06": 0.3, "PBEsol": 0.26}, "migration_dipole_eV": {"r²SCAN": [1.5, 1.5, 1.5, 1.5, 1.5, -1.5], "HSE06": [1.5, 1.5, 1.5, 1.5, 1.5, -1.5], "PBEsol": [1.5, 1.5, 1.5, 1.3, 1.3, -1.3]}, "migration_volume_Å3": {"r²SCAN": 3.3, "HSE06": 3.4, "PBEsol": 3.5}, "slopes_of_the_barrier": {"meV_per_%_of_biaxial_strain": {"(0 0 1), (0 1 0), (1 0 0)": {"r²SCAN": -19, "HSE06": -20, "PBEsol": -17}}, "meV_per_%_of_strain_under_uniaxial_stress": {"[1 1 0], [1 0 -1], [0 1 -1]": {"r²SCAN": 6, "HSE06": 6, "PBEsol": 5}, "[1 -1 0], [0 1 1], [1 0 1]": {"r²SCAN": -25, "HSE06": -25, "PBEsol": -21}}}, "classical_rates_with_an_assumed_prefactor_of_1e13_per_s": {"at_400_°C": {"log10_of_hops_per_s": {"r²SCAN": 11.2, "HSE06": 10.7, "PBEsol": 11.0}, "factor_at_1_GPa_of_pressure": {"r²SCAN": 0.7, "HSE06": 0.7, "PBEsol": 0.69}, "range_of_the_methods_in_decades": 0.5}}}, "agreement_of_the_methods": "Each of the defect's volumes and slopes has 3 methods. Of the 7 that aren't close to zero, they agree on every sign, and their range is a median 5% of the largest size.", "series_in_r²SCAN": {"hydrostatic_pressure": {"volume_change_%": [-1.5, 0.0, 1.5], "pressure_GPa": [1.12, 0.0, -1.04], "lowest_form": {"mean_distance_from_Ag_to_its_10_nearest_Ge_Å": [2.766, 2.778, 2.791]}, "saddle": {"mean_distance_from_Ag_to_its_6_nearest_Ge_Å": [2.533, 2.542, 2.552]}, "barrier_eV": [0.262, 0.239, 0.217]}, "biaxial_strain_on_(0 0 1)_unless_another_is_named": {"strain_%": [-2.0, -1.0, 0.0, 1.0, 2.0], "stress_GPa": [-3.03, -1.46, 0.0, 1.35, 2.52], "volume_change_per_unit_strain": 1.3, "lowest_form": {"mean_distance_from_Ag_to_its_10_nearest_Ge_Å": [2.757, 2.768, 2.778, 2.789, 2.8]}, "saddle": {"mean_distance_from_Ag_to_its_6_nearest_Ge_Å": [2.527, 2.534, 2.542, 2.551, 2.559]}, "barrier_eV": [0.283, 0.26, 0.239, 0.221, 0.206]}, "uniaxial_stress_along_[1 1 0]_unless_another_is_named": {"strain_%": [-1.0, 0.0, 1.0], "stress_GPa": [-1.42, 0.0, 1.34], "volume_change_per_unit_strain": 0.64, "lowest_form": {"mean_distance_from_Ag_to_its_10_nearest_Ge_Å": [2.773, 2.778, 2.784]}, "saddle": {"direction": ["[1 1 0]", null, "[1 -1 0]"], "mean_distance_from_Ag_to_its_6_nearest_Ge_Å": [2.541, 2.542, 2.549]}, "barrier_eV": [0.233, 0.239, 0.216]}}, "run_times": ["r²SCAN relaxation and search for lower states of the perfect supercell, in the DFT code (256 atoms): 252 s on 32 vCPUs (AMD EPYC).", "r²SCAN relaxation and search for lower states, in the DFT code (257 atoms): 509 s on 32 vCPUs (AMD EPYC).", "r²SCAN relaxations and searches for lower states under strain of the perfect supercell, in the DFT code, 4 runs (256 atoms): 372 to 753 s each on 32 vCPUs (AMD EPYC).", "r²SCAN relaxations and searches for lower states under strain, in the DFT code (257 atoms): 3,628 s on 32 vCPUs (AMD EPYC).", "r²SCAN saddle search and search for lower states, in the DFT code (257 atoms): 1,571 s on 32 vCPUs (AMD EPYC).", "r²SCAN saddle searches and searches for lower states under strain, in the DFT code (257 atoms): 3,912 s on 32 vCPUs (AMD EPYC).", "HSE06 relaxation and search for lower states of the perfect supercell, in the DFT code (256 atoms): 84 s on one H200.", "HSE06 relaxation and search for lower states, in the DFT code (257 atoms): 89 s on one H200.", "HSE06 saddle search and search for lower states, in the DFT code (257 atoms): 99 s on one H200.", "PBEsol relaxation and search for lower states of the perfect supercell, in the DFT code (256 atoms): 150 s on 32 vCPUs (AMD EPYC).", "PBEsol relaxation and search for lower states, in the DFT code (257 atoms): 304 s on 32 vCPUs (AMD EPYC).", "PBEsol saddle search and search for lower states, in the DFT code (257 atoms): 450 s on 32 vCPUs (Intel Xeon)."]}